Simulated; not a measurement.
{"formula": "Rb8CmO6", "space_group": "P-1", "property": "orbital make-up of the electronic states", "method": {"name": "r²SCAN+rVV10, with Löwdin's projections of the states", "program": "our DFT code", "known_error": "In our tests on 61 crystals, our DFT code and VASP agreed within 0.05 eV on a centre and 1 point on a share nine times in ten, but another choice of orbitals often changes a share by 10 to 60% of itself, and typically moves a centre by 0.1 eV, or by 0.3 for an early metal's d and 0.7 for a metal's p."}, "notes": ["Our DFT code projects the states on free atoms' orbitals, made orthogonal by Löwdin's method, and our own script averages over energy, so counts and shares are approximate.", "A shell's centre is the mean energy of the middle 80% of its filled states, over all its element's atoms, and its marks are the means around their 10% and 90% points. Its count includes its share of the bonds, so a formally empty shell has one too.", "What a shell has below the lowest energy that is counted, as in the 2s bands of N, O and F, is left out, so its count can be short.", "Energies are from the valence-band top, and states are counted down to −12 eV, or −17 for Rb 4p. A shell may have gaps between its marks, so its centre is a mean and needn't be a level. Weight in a distant band can pull a mark far out, and the centre too.", "In reality the 5f states of Cm are much changed by spin–orbit coupling and by correlation, which are left out, so their figures are only a rough guide.", "The shares of the highest filled and the lowest empty state are means over any states that are degenerate with them. Those within 0.3 eV can differ, since a flatter band nearby can outweigh that state.", "The rest of the states lies in shells that aren't named, such as most elements' outer s, or in no orbital, as between the atoms. Most metals' empty p shells aren't projected on, so their neighbours' counts and shares take in part of that weight.", "The d shell of Cm is wide enough to take in part of the neighbours' states, so its weight in the filled states can be too high.", "These states are calculated without spin–orbit coupling, which would split Rb 4p.", "The remaining notes are on the crystal's structure and ground state.", "Nearly all the compounds of Cm from which the hull is built are copies of like elements' compounds, so a missing competing phase is likelier than usual.", "A partly filled 5f shell has several states in r²SCAN, and a calculation can end in one that is up to 0.1 eV per atom above the lowest, with another gap and another ranking of the magnetic orders. An order of the 5f electrons can distort a crystal far more here than it really does: in our tests it strained a cubic one by 3.5%.", "The ground state's moments on curium are the spins alone, without the orbital moments that spin–orbit coupling brings. The real moments on curium, and their order, may be quite different, or they may vanish.", "r²SCAN puts the filled 5f levels of curium too high and the empty ones too low, so the real gap may be much wider than r²SCAN's, as it was by 1.5 to 2 eV in our tests of three dioxides.", "With spin–orbit coupling a gap in r²SCAN+rVV10 is usually too narrow, so it needn't be nearer the real one than the gap without.", "r²SCAN+rVV10 can choose the wrong magnetic order, or give one to a crystal that really has none."], "caution": "The crystal's structure or ground state is in some doubt; see the notes after the results.", "values": {"filled_shells": {"Rb 4p": {"electrons_per_atom": 5.9, "centre_eV": -11.46, "lower_mark_eV": -12.3, "upper_mark_eV": -10.7}, "Cm 6d": {"electrons_per_atom": 1.4, "centre_eV": -2.03, "lower_mark_eV": -3.7, "upper_mark_eV": -1.3}, "Cm 5f": {"electrons_per_atom": 6.9, "centre_eV": -1.71, "lower_mark_eV": -2.7, "upper_mark_eV": -0.4}, "O 2p": {"electrons_per_atom": 5.2, "centre_eV": -1.35, "lower_mark_eV": -2.6, "upper_mark_eV": -0.6}}, "shares_within_0.3_eV_of_the_valence_band_top_percent": {"O 2p": 62, "Cm 5f": 30, "the rest": 8}, "shares_within_0.3_eV_of_the_conduction_band_bottom_percent": {"O 2p": 49, "Cm 5f": 41, "the rest": 10}, "shares_of_the_highest_filled_state_percent": {"O 2p": 66, "Cm 5f": 28, "the rest": 6}, "shares_of_the_lowest_empty_state_percent": {"O 2p": 43, "Cm 5f": 40, "the rest": 17}, "other_spins_edge_below_the_valence_band_top_eV": 0.57, "other_spins_edge_above_the_conduction_band_bottom_eV": 0.88, "top_and_bottom_have_opposite_spins": false}, "structure": {"cell": {"a": 7.049, "b": 7.172, "c": 8.497, "alpha": 65.26, "beta": 66.01, "gamma": 60.7}, "sites": [["Rb", "2i", 0.0875, 0.7611, 0.6646], ["Rb", "2i", 0.2515, 0.5144, 0.3437], ["Rb", "2i", 0.3269, 0.3569, 0.9933], ["Rb", "2i", 0.4809, 0.0961, 0.6814], ["Cm", "1a", 0, 0, 0], ["O", "2i", 0.0662, 0.3398, 0.8063], ["O", "2i", 0.209, 0.9386, 0.1577], ["O", "2i", 0.3293, 0.7879, 0.8057]], "relaxed_in": "r²SCAN+rVV10", "starting_structure": "a guess, made by putting other elements into another crystal's structure, with its cell estimated from like compounds, by learned potentials and a fit to DFT's volumes"}, "ground_state": {"method": "r²SCAN+rVV10", "program": "our DFT code", "energy_above_hull_meV_per_atom": 66, "magnetic_order": "ferromagnetic", "kind_of_order_is_decided_in_this_method": false}, "notes_on_the_results": {"notes": ["The highest energy at which Rb 4p holds most of the states is −10.60 eV, and the next band begins 7.30 eV above that.", "The remaining notes are on the crystal's structure and ground state.", "The crystal's relaxation began in space group R-3 with 15 atoms in the primitive cell, and didn't keep that symmetry.", "The crystal's strongest bonds, judged by their lengths, formed layers before its relaxation, and now form a three-dimensional network.", "The magnetic order is undecided, since the lowest states are too close to rank with confidence. The spins lie 7.0 Å or more apart and hardly couple, so they would be paramagnetic at all but the lowest temperatures."]}, "run_times": {"this_property": ["Our DFT code, r²SCAN+rVV10 single point with density of states (15 atoms, 100 k-points, 720-point k-mesh for the density of states, spin-polarised): 78 s on 16 vCPUs (AMD EPYC)."]}}